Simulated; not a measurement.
{"formula": "Mg2CdZn2S5", "space_group": "I-4m2", "property": "infrared spectrum", "method": {"name": "r²SCAN, from the harmonic vibrations at Γ and the Born charges", "program": "dft", "known_error": "In our tests of r²SCAN on 200 measured infrared and Raman lines of 41 crystals, half of the frequencies were within 1.6% and nine in ten within 7%, soft ones worst, but no intensity was compared with a measurement."}, "notes": ["By symmetry, the optical modes are 4A1, seen in Raman spectra alone; and 5B2 + 9E, seen in both Raman and infrared spectra.", "Only a few kinds of bond are examined in naming a mode's motion, so it may also stretch others.", "The lines are at their harmonic, transverse frequencies. Stability away from Γ wasn't calculated. Intensities are areas, averaged over directions and for a mole of the formula as it's written. A relative one has the largest as 100, and is null where symmetry forbids the line. Brackets give the direction of the field that is absorbed. Only the main shares of the kinetic energy are given.", "The remaining notes are on the crystal's structure and ground state.", "The gap in r²SCAN is typically 20 to 30% too narrow, by our tests."], "values": {"infrared_active_lines": 14, "strongest_line_cm-1": 262, "its_intensity_km_per_mol": 835, "total_intensity_km_per_mol": 3207, "highest_polar_longitudinal_frequency_cm-1": 416, "lines": [{"frequency_cm-1": 48, "symmetry": "E (⊥ c)", "relative_intensity": 0, "raman_active": true, "kinetic_energy": "Cd 55%, Zn 25%, S 20%"}, {"frequency_cm-1": 76, "symmetry": "E (⊥ c)", "relative_intensity": 0, "raman_active": true, "kinetic_energy": "Zn 39%, S 38%, Mg 23%"}, {"frequency_cm-1": 90, "symmetry": "E (⊥ c)", "relative_intensity": 0, "raman_active": true, "kinetic_energy": "S 36%, Zn 36%, Mg 25%"}, {"frequency_cm-1": 99, "symmetry": "B2 (∥ c)", "relative_intensity": 0, "raman_active": true, "kinetic_energy": "Cd 44%, Zn 34%, S 22%"}, {"frequency_cm-1": 106, "symmetry": "E (⊥ c)", "relative_intensity": 0, "raman_active": true, "kinetic_energy": "S 37%, Mg 34%, Zn 27%"}, {"frequency_cm-1": 132, "symmetry": "A1", "relative_intensity": null, "raman_active": true, "kinetic_energy": "Zn 48%, S 36%, Mg 16%"}, {"frequency_cm-1": 215, "symmetry": "B2 (∥ c)", "relative_intensity": 18, "raman_active": true, "kinetic_energy": "S 43%, Cd 23%, Mg 18%"}, {"frequency_cm-1": 218, "symmetry": "A1", "relative_intensity": null, "raman_active": true, "kinetic_energy": "Zn 43%, S 33%, Mg 24%"}, {"frequency_cm-1": 248, "symmetry": "E (⊥ c)", "relative_intensity": 37, "raman_active": true, "kinetic_energy": "S 84%"}, {"frequency_cm-1": 262, "symmetry": "E (⊥ c)", "relative_intensity": 100, "raman_active": true, "kinetic_energy": "S 73%, Zn 27%", "motion": "stretches Zn–S"}, {"frequency_cm-1": 290, "symmetry": "E (⊥ c)", "relative_intensity": 10, "raman_active": true, "kinetic_energy": "S 81%, Zn 17%", "motion": "stretches Zn–S"}, {"frequency_cm-1": 294, "symmetry": "B2 (∥ c)", "relative_intensity": 53, "raman_active": true, "kinetic_energy": "S 78%", "motion": "stretches Zn–S"}, {"frequency_cm-1": 308, "symmetry": "A1", "relative_intensity": null, "raman_active": true, "kinetic_energy": "S 91%"}, {"frequency_cm-1": 313, "symmetry": "B2 (∥ c)", "relative_intensity": 3, "raman_active": true, "kinetic_energy": "S 82%"}, {"frequency_cm-1": 345, "symmetry": "E (⊥ c)", "relative_intensity": 40, "raman_active": true, "kinetic_energy": "Mg 55%, S 45%", "motion": "stretches Mg–S"}, {"frequency_cm-1": 347, "symmetry": "E (⊥ c)", "relative_intensity": 61, "raman_active": true, "kinetic_energy": "Mg 51%, S 49%", "motion": "stretches Mg–S"}, {"frequency_cm-1": 368, "symmetry": "B2 (∥ c)", "relative_intensity": 60, "raman_active": true, "kinetic_energy": "Mg 58%, S 40%", "motion": "stretches Mg–S"}, {"frequency_cm-1": 416, "symmetry": "A1", "relative_intensity": null, "raman_active": true, "kinetic_energy": "Mg 60%, S 39%", "motion": "stretches Mg–S"}]}, "structure": {"cell": {"a": 3.943, "c": 28.148}, "sites": [["Mg", "4e", 0, 0, 0.3931], ["Cd", "2a", 0, 0, 0], ["Zn", "4e", 0, 0, 0.2041], ["S", "2c", 0, 0.5, 0.25], ["S", "4f", 0, 0.5, 0.0562], ["S", "4f", 0, 0.5, 0.6581]], "relaxed_in": "r²SCAN", "starting_structure": "a calculated one, made by putting other elements into a structure from the Materials Project or the Crystallography Open Database and relaxing it with the learned potential PET-OMat"}, "ground_state": {"method": "r²SCAN", "program": "dft", "energy_above_hull_meV_per_atom": 26, "magnetic_order": "none"}, "notes_on_the_results": {"notes": ["The Born charges, as means over directions and each element's atoms, are 1.95 for Mg, 2.08 for Cd, 1.98 for Zn and −1.99 for S."]}, "run_times": {"this_property": ["r²SCAN DFPT Γ-point phonons, permittivity and Born charges with their ground state (10 atoms, 81 k-points, further k-points of its own for the field's response): 95 s on 4 vCPUs (Intel Xeon Platinum 8488C)."]}}